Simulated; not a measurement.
{"formula": "Rb3Li2VF8", "space_group": "P-3m1", "property": "electric field gradients and quadrupole couplings", "method": {"name": "r²SCAN+U (U = 1 eV on V)", "program": "dft", "known_error": "In our tests on 74 crystals, none a known magnet or with a U, 83 quadrupole couplings lay typically 10% from the measured ones, but small ones can be far off, and in four salts with nearly degenerate d orbitals Fe's Mössbauer splittings were mostly 1.6 to 3 times too large."}, "notes": ["The gradients are for atoms at rest. Vzz is the tensor's principal value of largest size. A coupling is the size of eQVzz/h, for the isotope's tabulated quadrupole moment Q (Stone, IAEA, INDC(NDS)-0833, 2021). A site's number counts its element's sites in the structure's order.", "The gradients are those of the magnetic state, whose order, uneven filling of the orbitals or slight distortion can give a site a gradient or an asymmetry that the structure's symmetry forbids. Where it makes a site's atoms differ, the largest is given. An NQR line leaves out the hyperfine field of that order, which would split it.", "The remaining notes are on the crystal's structure and ground state.", "In our tests on five chlorides and bromides, the gap in r²SCAN with a U was up to 1.5 eV too narrow. We have tested no fluoride, whose gap may be several eV too narrow.", "r²SCAN+U can choose the wrong magnetic order, or give one to a crystal that really has none."], "caution": "The crystal's structure or ground state is in some doubt; see the notes after the results.", "values": {"sites": {"Rb1": {"Vzz_1e21_V_per_m2": 1.74, "asymmetry": 0.0, "isotope": "87Rb", "quadrupole_coupling_size_MHz": 5.61, "highest_NQR_line_MHz": 2.8}, "Rb2": {"Vzz_1e21_V_per_m2": -2.34, "asymmetry": 0.0, "isotope": "87Rb", "quadrupole_coupling_size_MHz": 7.55, "highest_NQR_line_MHz": 3.77}, "Li": {"Vzz_1e21_V_per_m2": -0.26, "asymmetry": 0.0, "isotope": "7Li", "quadrupole_coupling_size_MHz": 0.248, "highest_NQR_line_MHz": 0.124}, "V": {"Vzz_1e21_V_per_m2": 8.5, "asymmetry": 0.0, "Vzz_axis": "along c", "isotope": "51V", "quadrupole_coupling_size_MHz": 10.7, "highest_NQR_line_MHz": 2.29}, "F1": {"Vzz_1e21_V_per_m2": -0.47, "asymmetry": 0.0}, "F2": {"Vzz_1e21_V_per_m2": 6.15, "asymmetry": 0.36}}}, "structure": {"cell": {"a": 5.725, "c": 7.765}, "sites": [["Rb", "1a", 0, 0, 0], ["Rb", "2d", "1/3", "2/3", 0.2991], ["Li", "2d", "1/3", "2/3", 0.7441], ["V", "1b", 0, 0, 0.5], ["F", "2d", "1/3", "2/3", 0.9657], ["F", "6i", 0.1596, 0.8404, 0.6455]], "relaxed_in": "r²SCAN+U (U = 1 eV on V)", "starting_structure": "a calculated one from the Alexandria database"}, "ground_state": {"method": "r²SCAN+U", "program": "dft", "energy_above_hull_meV_per_atom": 53, "magnetic_order": "ferromagnetic", "kind_of_order_is_decided_in_this_method": false}, "notes_on_the_results": {"notes": ["By Löwdin's projections, V's d orbitals hold 3.09 electrons, and dxy + dx²−y² − (dxz + dyz)/2 − dz² is +0.56, with z along the axis of Vzz. These counts move charge from anions to cations, so they compare only between sites with like neighbours, and to about 0.03 electron. A positive imbalance makes Vzz more positive, but uneven p orbitals, which aren't counted, often outweigh it.", "The remaining notes are on the crystal's structure and ground state.", "The magnetic order is undecided, since the lowest states are too close to rank with confidence.", "The gap depends on the order: in r²SCAN+U and on the same k-points, another state, with opposed spins and no net moment, has a gap that is 0.06 eV wider.", "The electrons with a U may settle in several states, and this is the lowest that a search found in this cell."]}, "run_times": {"this_property": ["r²SCAN+U single point with electric field gradients (14 atoms, 240 k-points, spin-polarised): 17 s on 16 vCPUs (Intel Xeon).", "r²SCAN+U single point (14 atoms, 240 k-points, spin-polarised): 22 s on 16 vCPUs (Intel Xeon).", "Together these used 10 vCPU-minutes."]}}